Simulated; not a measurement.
{"film": "amorphous In–Ga oxide (In:Ga = 1:1)", "defect": "an oxygen vacancy", "method": "Plane-wave PAW DFT in VASP 6.6.1, with the potentials In_d, Ga_d_GW, Zn, O and H, at 450 eV, in a periodic amorphous cell of about 72 metal atoms, made self-consistent at the one k-point (¼, ¼, ¼). Each run begins with a rough one in PBEsol, which in a charged cell gives a BRMIX warning, as it starts from neutral atoms. Every run is a single point at a structure that r²SCAN relaxed in our DFT code, in a cell that a learned potential had quenched. A defect's structure is a minimum from a search about one site. It needn't be the lowest there, nor its charge the stable one. The cell has one defect for about 100 O, and a uniform background cancels any charge. Its O are matched to the perfect film's by the least movement, which also names any vacant site, and a distance from the defect is from the nearest of that site and its H. r²SCAN and LAK are meta-GGAs, and HSE06 is a screened hybrid. A shift is a core electron's binding energy, as XPS sees it, less its element's mean in the perfect cell. An initial-state shift has no hole, and is that of the depth of r²SCAN's 1s level, for the metals too. A shift with the hole comes from the cost in total energy of taking an electron from one atom's O 1s, In 3d, Ga 2p or Zn 2p shell and out of the cell, while the valence electrons relax, without spin, and the atoms and the other core electrons are held. That cost less the 1s level's depth is set against its mean over eight O, or two atoms of that metal, drawn at random from the perfect cell, and the difference is added to the initial-state shift. A defect's cell is aligned with the perfect one on the levels of the half of the atoms that lie furthest from the defect. The atoms described are any hydroxyl's O, the nearest metal to any H on metal and, where electrons are trapped, the nearby metal or pair of metals whose spheres gain most s electrons in r²SCAN. Beside an H, those must also match the metals that hold the electrons in our DFT code. If that leaves no O or no metal, the most changed one is added, which is that within 4 Å whose 1s level the defect moves most, up or down. In, Ga and Zn count as bonded to O within 2.65, 2.35 and 2.5 Å, and to H within 2.45, 2.2 and 2.25, and H to O within 1.3.", "film's_making": "The film is modelled by 8 cubic, periodic and stoichiometric cells of 180 atoms, with no surface and no hydrogen of their own. A learned potential cooled each from a melt, at 10 K/ps from 1,900 to 700 K, at no pressure. r²SCAN relaxed the cells to zero pressure, though a cube keeps a shear stress of about 1 GPa, and aged them: it put a vacancy (neutral, and +2) or a proton at each O, or a hydride beside each metal atom, relaxed, undid that and relaxed again, and kept any form that was over 0.04 eV lower with no O–O or metal–metal bond. A wider search can still find lower ones. A sputtered or ALD film isn't made so, and its structure may differ.", "known_errors": "An initial-state shift can have the wrong sign beside a defect: in our first 450 or so defects, r²SCAN's hole added 0.4 to 1.0 eV at a hydroxyl, and took 0.3 to 1.0 eV from a metal with trapped electrons, 0.2 ± 0.1 from a hydride's metal and 0.1 ± 0.2 from an O beside a vacancy. Beside a charged defect that was alone, with no free carriers, the shifts would be roughly 0.2 eV higher for each positive charge and lower for each negative one, which can be 100% of them, and that isn't added. The few drawn atoms leave the zero of the shifts with a hole unsure by about 0.04 eV, or 8% of a shift of 0.5 eV. In five defects' cells, a cutoff of 600 eV or four k-points moved r²SCAN's shifts by at most 0.01 eV, or 2% of their mean size. Between gases, such shifts were within about 5% of those of PySCF with all electrons, though each metal had only two or three gases. No larger cell was tried, and no second code has repeated a film.", "lab_check": "Against hydroxyls' measured O 1s shifts in eight crystalline hydroxides and oxyhydroxides, r²SCAN's were 14% (0.16 eV) off on average, mostly too small, which passes our bar of 25%. LAK's and HSE06's were 12% off. In amorphous InGaZnO₄, ZnGa₂O₄ and ZnAl₂O₄, seven separations of O 1s from a metal's line, less the same in that metal's own oxide, were 92% (0.23 eV) off in r²SCAN, which misses that bar, though the sources themselves scatter by 0.1 to 0.3 eV. The shifts of metal–metal bonds in GaSe and InSe had the right sign and were 33% too small, but are too few for a test. No shift at a vacancy or a hydride was checked.", "series": "XPS shifts: oxygen vacancies in amorphous In–Ga oxide (In:Ga = 1:1)", "cell": {"name": "cell 3, site 111", "atoms_with_no_defect": "In36 Ga36 O108", "side_Å": 13.2, "film's_density_g/cm³": 6.02}, "charge": "0", "metals_about_the_vacant_site_in_the_perfect_film": "InGa2", "atoms_within_4_Å_of_the_defect_or_described_below,_by_their_numbers_in_this_cell,_xyz_in_Å": "the vacant site: 0.00 0.00 0.00; Ga 66: -0.35 -1.48 0.17; Ga 54: 0.29 0.38 -1.51; In 13: -1.16 1.02 1.75; O 165: -1.24 -1.01 1.87; O 113: -2.64 0.72 0.17; O 131: 2.18 -0.07 -1.67; O 167: 0.83 2.18 -1.60; O 83: 0.78 -2.48 1.29; O 79: -1.55 -2.55 -0.77; O 173: -0.82 0.03 -2.99; O 152: -1.24 2.89 0.59; O 94: 0.45 1.48 2.93; O 164: 2.69 2.10 0.72; In 10: 0.82 3.40 0.05; Ga 44: 3.34 1.10 -0.70; Ga 52: -2.83 2.46 -0.47; Ga 59: -0.04 -2.36 2.95; In 31: 2.70 -2.00 -1.92; Ga 39: -3.89 -0.56 -0.19", "about_this_form": ["The film doesn't go back once this defect is undone, so its changes include a lasting rearrangement."], "atoms": [{"line": "O 1s of atom 173", "is": "the most changed O within 4 Å", "neighbours_(and_how_many_O_each_metal_has)": "Ga at 1.88 Å (3 O), In at 2.12 Å (6 O), In at 2.17 Å (6 O)", "from_the_defect_Å": 3.1, "in_the_perfect_film": "Ga at 1.83 Å (4 O), In at 2.15 Å (6 O), In at 2.17 Å (6 O)", "moved_from_there_Å": 0.05, "initial-state_shift_in_r²SCAN_eV": -0.22, "of_which_the_change_from_the_perfect_film_eV": -0.26, "shift_with_the_hole_eV": {"r²SCAN": -0.45, "LAK": -0.43, "HSE06": -0.48}}, {"line": "Ga 2p of atom 66", "is": "a metal with a share of the trapped electrons", "neighbours": "O at 1.86, 1.88 and 1.97 Å; nearest metal Ga at 2.58 Å", "from_the_defect_Å": 1.53, "in_the_perfect_film": "O at 1.81, 1.82, 1.84 and 1.97 Å; nearest metal Ga at 2.84 Å", "moved_from_there_Å": 0.4, "s_electrons_gained_in_r²SCAN": 0.08, "initial-state_shift_in_r²SCAN_eV": 0.2, "of_which_the_change_from_the_perfect_film_eV": -0.03, "shift_with_the_hole_eV": {"r²SCAN": -0.24, "LAK": -0.25, "HSE06": -0.25}}, {"line": "Ga 2p of atom 54", "is": "a metal with a share of the trapped electrons", "neighbours": "O at 1.88, 1.88 and 1.94 Å; nearest metal Ga at 2.58 Å", "from_the_defect_Å": 1.59, "in_the_perfect_film": "O at 1.83, 1.84, 1.84 and 1.89 Å; nearest metal Ga at 3.15 Å", "moved_from_there_Å": 0.32, "s_electrons_gained_in_r²SCAN": 0.07, "initial-state_shift_in_r²SCAN_eV": 0.2, "of_which_the_change_from_the_perfect_film_eV": 0.18, "shift_with_the_hole_eV": {"r²SCAN": -0.22, "LAK": -0.25, "HSE06": -0.23}}], "other_atoms_within_4_Å": {"columns": "the atom (and its neighbours), its distance from the defect in Å, its initial-state shift in r²SCAN, and the change in that from the perfect film, in eV", "rows": ["In 13 (5 O, was 6 O) 2.33 0.15 0.47", "O 165 (InGa3) 2.46 0.22 -0.06", "O 113 (InGa2) 2.74 0.18 0.23", "O 131 (InGa2) 2.74 0.44 -0.01", "O 167 (In2Ga) 2.83 -0.26 -0.11", "O 83 (InGa2) 2.90 -0.44 -0.23", "O 79 (InGa2) 3.08 -0.10 -0.23", "O 152 (In3Ga) 3.20 0.82 0.01", "O 94 (In3) 3.32 -0.29 0.08", "O 164 (In3Ga) 3.48 0.10 -0.09", "In 10 (5 O) 3.49 0.35 -0.08", "Ga 44 (4 O) 3.58 0.09 0.03", "Ga 52 (4 O) 3.78 0.24 0.07", "Ga 59 (5 O) 3.78 -0.24 -0.06", "In 31 (4 O, was 5 O) 3.87 0.28 -0.06", "Ga 39 (4 O) 3.94 0.14 0.10"]}, "initial-state_shifts_in_r²SCAN_of_the_cell's_107_O": {"mean_change_from_the_perfect_film_of_the_10_within_4_Å_eV": -0.07, "greatest_eV": {"here": 0.82, "at_the_same_sites_in_the_perfect_film": 0.81}, "number_over_+0.8_eV": {"here": 2, "at_the_same_sites_in_the_perfect_film": 1}}, "mean_seconds_for_one_hole_on_16_vCPUs,_with_the_last_two_starting_from_r²SCAN's_orbitals": {"the start in PBEsol": 734, "r²SCAN": 783, "LAK": 812, "HSE06": 4587}, "run_times": ["r²SCAN ground state, with core levels and field gradients, in VASP, 2 runs (179 to 180 atoms): 501 to 1,255 s each on 16 vCPUs (Intel Xeon).", "single points with a core hole in r²SCAN, then LAK, then HSE06, in VASP, 3 runs (179 atoms): 4,231 to 8,351 s each on 16 vCPUs (AMD EPYC, Intel Xeon).", "LAK ground state, with core levels and field gradients, in VASP (179 atoms): 788 s on 16 vCPUs (Intel Xeon).", "HSE06 ground state, with core levels and field gradients, in VASP (179 atoms): 2,944 s on 16 vCPUs (Intel Xeon)."]}